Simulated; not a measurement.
{"series": "Capture at the levels of Si_As–Si_As in zinc-blende GaAs", "what_changes": "the charge", "about": "These values are gathered from the members' own records, and the series may have further members that aren't given here. A pair of members is compared in the methods that have both. The methods disagree on it if two put it in opposite orders, each by more than any stated margin, and it's otherwise too close to tell if one is within that margin. Signs are counted likewise. A percentage is null where the mean size is within the margin. Agreement between methods doesn't show that they're right.", "quantities": [{"quantity": "the level above the valence band, in eV", "methods_and_checks": ["DFT, in supercells of 120 to 224 sites, with the screened hybrid HSE06, r²SCAN with 1/ε∞ of exact exchange (DD-r²SCAN), the middle-range hybrid HISS and plain r²SCAN. Each has its own band edges and its own curves, along the line between the two charges' minima. A small v is a vacancy. HSE06's levels passed their lab check, missing 55 measured ones, mostly in Si, Ge and GaN, by 0.13 eV on average (10% of the gap), while HISS's and r²SCAN's failed it. HSE06's differences within a host missed by 0.14 eV, nearly their own mean size, its only three in oxides were about 0.4 eV too shallow, and no gate oxide or silicon nitride was checked."], "members": [{"member": "(0/-1)", "DD-r²SCAN": 0.19, "r²SCAN": 0.11}, {"member": "(-1/-2)", "note": "Its own record has further notes.", "HSE06": 0.37, "DD-r²SCAN": 0.4, "HISS": 0.44, "r²SCAN": 0.29}]}, {"quantity": "the mean of the two charges' relaxation energies, in eV", "methods_and_checks": ["DFT, in supercells of 120 to 224 sites, with the screened hybrid HSE06, r²SCAN with 1/ε∞ of exact exchange (DD-r²SCAN), the middle-range hybrid HISS and plain r²SCAN. Each has its own band edges and its own curves, along the line between the two charges' minima. A small v is a vacancy. These missed their lab check: 20 in HSE06, mostly in GaN, were too large by 0.17 eV on average (53% of their mean), as an offset and not a factor, though changes within a host were good to 28%."], "members": [{"member": "(0/-1)"}, {"member": "(-1/-2)", "note": "Its own record has further notes. HISS's rests on an extended curve."}]}, {"quantity": "the classical barrier to capturing an electron, in eV, where the level is in the gap and the curves give one under 2.5", "methods_and_checks": ["DFT, in supercells of 120 to 224 sites, with the screened hybrid HSE06, r²SCAN with 1/ε∞ of exact exchange (DD-r²SCAN), the middle-range hybrid HISS and plain r²SCAN. Each has its own band edges and its own curves, along the line between the two charges' minima. A small v is a vacancy. These missed their lab check: half of 16 in HSE06 were 0.12 to 2.3 eV where the measured activation energy is under 0.09, so a high one doesn't show that the real capture is slow."], "members": [{"member": "(0/-1)", "note": "HSE06's, HISS's and r²SCAN's rest on an extended curve."}, {"member": "(-1/-2)", "note": "Its own record has further notes."}]}, {"quantity": "the classical barrier to capturing a hole, in eV, where the level is in the gap and the curves give one under 2.5", "methods_and_checks": ["DFT, in supercells of 120 to 224 sites, with the screened hybrid HSE06, r²SCAN with 1/ε∞ of exact exchange (DD-r²SCAN), the middle-range hybrid HISS and plain r²SCAN. Each has its own band edges and its own curves, along the line between the two charges' minima. A small v is a vacancy. These missed their lab check: half of 16 in HSE06 were 0.12 to 2.3 eV where the measured activation energy is under 0.09, so a high one doesn't show that the real capture is slow."], "members": [{"member": "(0/-1)", "note": "HSE06's, DD-r²SCAN's, HISS's and r²SCAN's rest on an extended curve.", "HSE06": 0.09}, {"member": "(-1/-2)", "note": "Its own record has further notes. HSE06's, DD-r²SCAN's, HISS's and r²SCAN's rest on an extended curve."}]}]}